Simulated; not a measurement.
{"formula": "Ba2NiSi3", "space_group": "P-62m", "property": "Bader charges", "method": {"name": "r²SCAN, with Bader's analysis of the density", "program": "our DFT code", "known_error": "In our tests on over 100 crystals, our DFT code's and VASP's mean charges of an element differed by 0.01 e in the median, and by about 0.3 e at most, in perchlorates, where our DFT code's match a calculation with all the electrons."}, "notes": ["Sites are numbered by element in the order of the structure's list, and are given only where an element's atoms differ by 0.05 e or more.", "A Bader charge is not an oxidation state: in a salt it's usually smaller, and in an alloy it also counts how the atoms share the space.", "Our own script averages the atoms' charges, and gives any maximum of the density on a bond between two like atoms of a non-metal or metalloid to those atoms.", "Electrons between the atoms, as in an electride, count as an atom's unless the density has a maximum there."], "structure": {"cell": {"a": 11.429, "c": 3.89}, "sites": [["Ba", "3f", 0.2874, 0, 0], ["Ba", "3f", 0.6178, 0, 0], ["Ni", "1a", 0, 0, 0], ["Ni", "2c", "1/3", "2/3", 0], ["Si", "3g", 0.8777, 0, 0.5], ["Si", "6k", 0.2207, 0.5381, 0.5]], "relaxed_in": "r²SCAN", "starting_structure": "a measured one from the Crystallography Open Database"}, "values": {"mean_charges_e": {"Ba": 1.22, "Ni": -0.5, "Si": -0.65}, "charges_of_unlike_sites_e": {"Ba1": 1.2, "Ba2": 1.25}, "mean_basin_volumes_Å3": {"Ba": 27.5, "Ni": 15.3, "Si": 25.5}}, "ground_state": {"method": "r²SCAN", "program": "our DFT code", "energy_above_hull_meV_per_atom": 2, "magnetic_order": "none"}, "run_times": {"this_property": ["Our DFT code, r²SCAN single point with Bader charges (18 atoms, 325 k-points): 19 s on 16 vCPUs (AMD EPYC)."]}}